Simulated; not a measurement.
{"formula": "As4S3", "space_group": "Pnma", "property": "formation and cohesive energy", "units": {"formation energy": "eV per atom", "cohesive energy": "eV per atom"}, "notes": ["The measured volume is a single paper's, mostly at room temperature, and other papers' can differ from it by 1 or 2%.", "These energies are for 0 K, without zero-point motion, and without spin–orbit coupling unless their method names it.", "The starting structure is a measured one from the Crystallography Open Database, with 28 atoms in the primitive cell.", "Another known form has the same space group, so a measurement may be of that.", "A method without structure_from relaxed the crystal itself. Its time sums all of its runs on this crystal, with any search of magnetic orders. A method with structure_from starts from that ground state, whose runs its time leaves out, and so does one with relaxed_again_from, which then relaxes the crystal by its own method. Runs on elements and free atoms, which many crystals share, are mostly left out too. Machines differ, so like runs' times can differ severalfold. K-points are counted before symmetry."], "caution": "Some of these results are doubtful; see the notes after them.", "calculated": {"the local density approximation": [{"method": "LDA", "program": "our DFT code", "notes": ["Its PAW files were made for PBE, and in tests two programs' LDA formation energies typically differed by 0.01 eV per atom, and by 0.02 in oxides."], "values": {"formation energy": -0.064}, "volume_above_measured_percent": -11.2, "vCPU_hours": 0.47, "longest_run": "Our DFT code, LDA single point (28 atoms, 3×3×3 k-mesh, spin-polarised): 41 s on 4 vCPUs (Intel Xeon)"}], "GGAs": [{"method": "BLYP", "program": "our DFT code", "caution": "Some of these results are doubtful; see the notes after them.", "values": {"formation energy": -0.147}, "volume_above_measured_percent": 350.4, "vCPU_hours": 2.6, "longest_run": "Our DFT code, BLYP relaxation (28 atoms, 3×3×3 k-mesh, 25 steps): 5.5 min on 16 vCPUs (Intel Xeon)"}, {"method": "PBE", "program": "our DFT code", "caution": "Some of these results are doubtful; see the notes after them.", "values": {"formation energy": -0.124}, "volume_above_measured_percent": 31.4, "vCPU_hours": 0.55, "longest_run": "Our DFT code, PBE relaxation (28 atoms, 8 k-points, 8 steps): 60 s on 4 vCPUs (Intel Xeon)"}, {"method": "PBEsol", "program": "our DFT code", "values": {"formation energy": -0.074}, "volume_above_measured_percent": -2.4, "vCPU_hours": 0.64, "longest_run": "Our DFT code, PBEsol relaxation (28 atoms, 3×3×3 k-mesh, 12 steps): 61 s on 16 vCPUs (AMD EPYC)"}, {"method": "revPBE", "program": "our DFT code", "caution": "Some of these results are doubtful; see the notes after them.", "values": {"formation energy": -0.141}, "volume_above_measured_percent": 144.5, "vCPU_hours": 1.4, "longest_run": "Our DFT code, revPBE relaxation (28 atoms, 12 k-points, 11 steps): 2.0 min on 4 vCPUs (Intel Xeon)"}, {"method": "RPBE", "program": "our DFT code", "caution": "Some of these results are doubtful; see the notes after them.", "values": {"formation energy": -0.146}, "volume_above_measured_percent": 95.9, "vCPU_hours": 0.96, "longest_run": "Our DFT code, RPBE relaxation (28 atoms, 12 k-points, 12 steps): 1.7 min on 4 vCPUs (Intel Xeon)"}], "GGAs with dispersion forces": [{"method": "BEEF-vdW", "program": "VASP 6.6.1", "values": {"formation energy": -0.144}, "volume_above_measured_percent": 29.6}, {"method": "optB86b-vdW", "program": "VASP 6.6.1", "values": {"formation energy": -0.102}, "volume_above_measured_percent": -1.0}, {"method": "optB88-vdW", "program": "VASP 6.6.1", "values": {"formation energy": -0.116}, "volume_above_measured_percent": 1.9}, {"method": "PBE+D3", "program": "our DFT code", "values": {"formation energy": -0.07}, "volume_above_measured_percent": -5.9, "vCPU_hours": 0.51, "longest_run": "Our DFT code, PBE+D3 relaxation (28 atoms, 12 k-points, 7 steps): 70 s on 4 vCPUs (Intel Xeon)"}, {"method": "rev-vdW-DF2", "program": "VASP 6.6.1", "values": {"formation energy": -0.105}, "volume_above_measured_percent": 0.0}, {"method": "revPBE+D3", "program": "our DFT code", "values": {"formation energy": -0.051}, "volume_above_measured_percent": -12.8, "vCPU_hours": 0.68, "longest_run": "Our DFT code, revPBE+D3 single point (28 atoms, 3×3×3 k-mesh, spin-polarised): 95 s on 4 vCPUs (Intel Xeon)"}, {"method": "rVV10", "program": "VASP 6.6.1", "values": {"formation energy": -0.1}, "volume_above_measured_percent": 0.0}, {"method": "vdW-DF-cx", "program": "VASP 6.6.1", "values": {"formation energy": -0.088}, "volume_above_measured_percent": -3.7}, {"method": "vdW-DF2", "program": "VASP 6.6.1", "values": {"formation energy": -0.138}, "volume_above_measured_percent": 17.4}, {"method": "vdW-DF3-opt2", "program": "VASP 6.6.1", "values": {"formation energy": -0.102}, "volume_above_measured_percent": -1.9}], "meta-GGAs": [{"method": "LAK", "program": "VASP 6.6.1", "values": {"formation energy": -0.158}, "volume_above_measured_percent": 12.5}, {"method": "MS2", "program": "VASP 6.6.1", "values": {"formation energy": -0.139}, "volume_above_measured_percent": 13.2}, {"method": "OFR2", "program": "VASP 6.6.1", "notes": ["In our tests this functional took one or more elements, which it isn't run on, to energies that seem too low by over 0.1 eV per atom. A compound could do the same."], "values": {"formation energy": -0.101}, "volume_above_measured_percent": 1.9}, {"method": "r²SCAN", "program": "our DFT code", "values": {"formation energy": -0.139, "cohesive energy": 3.05}, "volume_above_measured_percent": 11.0, "vCPU_hours": 0.42, "longest_run": "Our DFT code, r²SCAN relaxation (28 atoms, 3×3×3 k-mesh, 9 steps): 17 s on 16 vCPUs (AMD EPYC)", "notes_on_the_results": {"notes": ["Its formation energy is from black As (space group Cmce, not its usual form) and orthorhombic S₈ (space group Fddd)."]}}, {"method": "r²SCAN", "program": "VASP 6.6.1", "values": {"formation energy": -0.141, "cohesive energy": 3.03}, "volume_above_measured_percent": 11.4, "notes_on_the_results": {"notes": ["Its formation energy is from black As (space group Cmce, not its usual form) and orthorhombic S₈ (space group Fddd)."]}}, {"method": "r²SCAN+D3", "program": "our DFT code", "values": {"formation energy": -0.121}, "volume_above_measured_percent": 0.8, "vCPU_hours": 0.51, "longest_run": "Our DFT code, r²SCAN+D3 single point (28 atoms, 3×3×3 k-mesh, spin-polarised): 26 s on 16 vCPUs (Intel Xeon)"}, {"method": "r²SCAN+D4", "program": "our DFT code", "values": {"formation energy": -0.128}, "volume_above_measured_percent": 2.4, "vCPU_hours": 0.37, "H100_GPU_hours": 0.00083, "longest_run": "Our DFT code, r²SCAN+D4 relaxation (28 atoms, 3×3×3 k-mesh, 10 steps): 61 s on 4 vCPUs (AMD EPYC 9R45)"}, {"method": "r²SCAN+rVV10", "program": "our DFT code", "values": {"formation energy": -0.124, "cohesive energy": 3.19}, "volume_above_measured_percent": 0.7, "vCPU_hours": 0.43, "H100_GPU_hours": 0.00093, "longest_run": "Our DFT code, r²SCAN+rVV10 single point (28 atoms, 3×3×3 k-mesh, spin-polarised): 46 s on 4 vCPUs (Intel Xeon 6975P-C)"}, {"method": "SCAN", "program": "VASP 6.6.1", "values": {"formation energy": -0.156}, "volume_above_measured_percent": 7.3}], "hybrid functionals": [{"method": "B3LYP", "program": "our DFT code", "caution": "Some of these results are doubtful; see the notes after them.", "values": {"formation energy": -0.153}, "volume_above_measured_percent": 148.7, "vCPU_hours": 5.0, "longest_run": "Our DFT code, B3LYP relaxation (28 atoms, 8 k-points, 20 steps): 6.2 min on 32 vCPUs (AMD EPYC)"}, {"method": "HSE06+D3", "program": "our DFT code", "values": {"formation energy": -0.075}, "volume_above_measured_percent": -7.5, "vCPU_hours": 1.5, "longest_run": "Our DFT code, HSE06+D3 relaxation (28 atoms, 8 k-points, 8 steps): 69 s on 32 vCPUs (AMD EPYC)"}, {"method": "HSEsol", "program": "our DFT code", "values": {"formation energy": -0.118}, "volume_above_measured_percent": 3.5, "vCPU_hours": 7.0, "longest_run": "Our DFT code, HSEsol relaxation (28 atoms, 8 k-points, 10 steps): 9.6 min on 32 vCPUs (AMD EPYC)"}, {"method": "PBE0", "program": "our DFT code", "caution": "Some of these results are doubtful; see the notes after them.", "values": {"formation energy": -0.136}, "volume_above_measured_percent": 28.3, "vCPU_hours": 2.1, "longest_run": "Our DFT code, PBE0 relaxation (28 atoms, 8 k-points, 10 steps): 1.8 min on 32 vCPUs (AMD EPYC)"}, {"method": "r²SCAN0", "program": "our DFT code", "values": {"formation energy": -0.144}, "volume_above_measured_percent": 12.1, "vCPU_hours": 2.2, "longest_run": "Our DFT code, r²SCAN0 relaxation (28 atoms, 8 k-points, 8 steps): 2.5 min on 32 vCPUs (Intel Xeon)"}, {"method": "r²SCANh", "program": "our DFT code", "values": {"formation energy": -0.141}, "volume_above_measured_percent": 11.5, "vCPU_hours": 1.5, "longest_run": "Our DFT code, r²SCANh relaxation (28 atoms, 8 k-points, 7 steps): 88 s on 32 vCPUs (AMD EPYC)"}]}, "without_a_value": [{"methods": ["AM05 in VASP"], "why": "It ran, and gave no value of this that we count. Its report says: Elemental S couldn't be calculated in AM05, so there is no formation energy."}, {"methods": ["revTPSS in VASP"], "why": "It gave no result. The structure did not settle into a minimum."}], "notes_on_the_results": {"notes_on_several_methods": [{"methods": ["BLYP", "revPBE", "RPBE", "B3LYP", "PBE0"], "note": "Its relaxation moved far from the starting structure, so its bonding may differ from the real crystal's."}, {"methods": ["BLYP", "PBE", "revPBE", "RPBE", "B3LYP", "PBE0"], "note": "Its layers, chains or molecules are all but unbound in this functional, so its volume probably depends on where the relaxation stopped."}]}}